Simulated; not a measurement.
{"formula": "MgZn2S3", "space_group": "Imm2", "property": "point defect", "of": {"defect": "Li on Mg's site"}, "method": {"name": "DD-RSH-CAM supercell at one k-point, with the atoms held where r²SCAN left them after a search in PBEsol, and corrected for its size", "program": "VASP 6.6.1, with our DFT code for the band gap and the permittivities, and pydefect 0.10.1 for the correction", "known_error": "Four deep acceptors' levels were 0.4 to 1.2 eV deeper than measured."}, "notes": ["Charges from +1 to −1 were calculated, in a supercell of 48 atoms whose images lie 9.5 Å apart. There, at one mean-value k-point, away from Γ, VASP relaxed ten defect structures with PBEsol, and then, with r²SCAN, the best at each charge that the defect held. A relaxation stops, often at its first step in the second functional, once it is predicted to gain under 4 meV more in the first or 8 meV in the second, and that gain is counted. One that runs out of steps may have up to 50 meV left. The size correction (after Kumagai and Oba) uses a static permittivity of 7.7 to 7.9 by axis.", "This Li has no valence electron left to give once the defect's charge is −1, so at +1 the further holes are on the host's atoms. Only the nearest neighbours are listed, so longer bonds may be left out.", "The remaining notes are on the crystal's structure and ground state.", "The gap in r²SCAN is typically 20 to 30% too narrow, by our tests."], "caution": "Some of these results are doubtful; see the notes after them.", "values": {"host_band_gap_eV": 4.52, "stable_charges": [1, 0, -1], "further_charges_may_be_stable": true, "transition_levels": [{"charges": "+1/0", "above_valence_band_eV": 0.66, "below_conduction_band_eV": 3.86}, {"charges": "0/-1", "above_valence_band_eV": 0.71, "below_conduction_band_eV": 3.81}]}, "structure": {"cell": {"a": 3.869, "b": 11.63, "c": 5.489}, "sites": [["Mg", "2a", 0, 0, 0], ["Zn", "4d", 0, 0.3315, 0.001], ["S", "2b", 0, 0.5, 0.2335], ["S", "4d", 0, 0.1716, 0.2585]], "relaxed_in": "r²SCAN", "starting_structure": "a calculated one from the Alexandria database"}, "ground_state": {"method": "r²SCAN", "program": "our DFT code", "energy_above_hull_meV_per_atom": 21, "magnetic_order": "none"}, "notes_on_the_results": {"notes": ["VASP then ran DD-RSH-CAM on three of the defect's structures and on the perfect cell, with the atoms held. Those are the states that were stable in r²SCAN or might become so, and the hybrid hasn't tested any other charge. The valence-band top is the perfect cell's highest level, moved by r²SCAN's step from its k-point to the true top, and the gap of 4.5 eV is DD-RSH-CAM's by our DFT code. DD-RSH-CAM's share of exact exchange falls from 100% at short range to 21% at long range, which is the inverse of the crystal's electronic permittivity, and is half way between at 0.4 Å.", "As the Fermi level rises through the gap, the defect's charge goes from +1 to 0, then −1. (+1/0) lies 0.66 eV above the valence-band top and 3.86 eV below the conduction-band bottom. (0/−1) lies 0.71 eV above the valence-band top and 3.81 eV below the conduction-band bottom.", "Counting from the valence-band top, the study from r²SCAN's energies, in HSE06's gap of 3.7 eV, has (0/−1) at 0.61 eV. That puts (0/−1) 3.08 eV below HSE06's conduction-band bottom. That study's energy at a charge of 0 isn't plain r²SCAN's, whose self-interaction tends to spread a carrier. The trapped hole's energy is taken from its orbital, as calculated in the same structure without that carrier.", "At a charge of −1, it has 4 S at 2.38 to 2.42 Å, where Mg had 4 S at 2.44 Å. At a charge of 0, with one unpaired electron and 69% of the atoms' spin on one S, it has 4 S at 2.34 to 2.84 Å, where Mg had 4 S at 2.44 Å. At a charge of +1, it has 4 S at 2.29 to 2.41 Å, where Mg had 4 S at 2.44 Å, and lies 0.4 Å off the site, and 2 S atoms have moved 0.9 Å off their sites, and two S have formed a bond of 2.13 Å.", "With self-interaction taken out, the study in r²SCAN traps a hole 0.61 eV from the valence-band top, at a charge of 0. Methods can differ by half an eV or more on such a carrier, even on one structure.", "No starting structure put a second hole into the first one's distortion, so a state with two may lie lower than any here, which would deepen its level or add one.", "The charge 0 is stable by only 0.02 eV, which is within this method's error, so it may not be stable at all.", "Another form of this crystal is 4 meV per atom lower, so this one may be unstable to a distortion that this supercell can't hold."]}, "run_times": {"this_property": ["Our DFT code, r²SCAN DFPT permittivity and Born charges with their ground state (6 atoms, 72 k-points, further k-points of its own for the field's response): 30 s on 4 vCPUs (AMD EPYC).", "Our DFT code, RPA@r²SCAN dielectric matrix at one q-point with its ground state (6 atoms, 9 k-points, 1,108 empty bands, 150 eV screening cutoff): 28 s on 16 vCPUs (AMD EPYC).", "Our DFT code, DD-RSH-CAM single point (6 atoms, 48 k-points): 23 s on 16 vCPUs (AMD EPYC).", "Our DFT code, r²SCAN single point (6 atoms, 72 k-points): 8 s on 4 vCPUs (AMD EPYC).", "Our DFT code, HSE06 single point (6 atoms, 48 k-points): 18 s on 16 vCPUs (AMD EPYC).", "Our DFT code, r²SCAN single point with band energies (6 atoms, 144 k-points, bands at 4 k-points): 8 s on 4 vCPUs (AMD EPYC).", "Our DFT code, r²SCAN DFPT Γ-point phonons, permittivity and Born charges with their ground state (6 atoms, 72 k-points, further k-points of its own for the field's response): 30 s on 4 vCPUs (AMD EPYC).", "pydefect, finite-size charge corrections, 18 runs: 2 s each on 4 vCPUs, summing to 36 s.", "Its runs, timed or not, include those on the perfect crystal, and the semilocal search for the defect's structures."]}}